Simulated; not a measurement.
{"formula": "Sc5Pt2", "space_group": "Ibam", "property": "orbital make-up of the electronic states", "method": {"name": "r²SCAN, with Löwdin's projections of the states", "program": "our DFT code", "known_error": "In our tests on 61 crystals, our DFT code and VASP agreed within 0.05 eV on a centre and 1 point on a share nine times in ten, but another choice of orbitals often changes a share by 10 to 60% of itself, and typically moves a centre by 0.1 eV, or by 0.3 for an early metal's d and 0.7 for a metal's p."}, "notes": ["Our DFT code projects the states on free atoms' orbitals, made orthogonal by Löwdin's method, and our own script averages over energy, so counts and shares are approximate.", "A shell's centre is the mean energy of the middle 80% of its filled states, over all its element's atoms, and its marks are the means around their 10% and 90% points. Its count includes its share of the bonds, so a formally empty shell has one too.", "Energies are from the Fermi level, and states are counted down to −12 eV, or −17 for Sc 3d. A shell may have gaps between its marks, so its centre is a mean and needn't be a level. Weight in a distant band can pull a mark far out, and the centre too.", "Densities of states are of both spins, and are converged to about 5%, except beside narrow peaks and in dips. Those at the Fermi level are averaged over about 0.1 eV, so beside a steep edge they take in its tail.", "The rest of the states lies in shells that aren't named, such as most elements' outer s, or in no orbital, as between the atoms. Most metals' empty p shells aren't projected on, so their neighbours' counts and shares take in part of that weight.", "The d shell of Sc is wide enough to take in part of the neighbours' states, so its weight in the filled states and at the Fermi level can be too high.", "These states are calculated without spin–orbit coupling, which would split Pt 5d."], "values": {"filled_shells": {"Sc 3d": {"electrons_per_atom": 1.9, "centre_eV": -1.66, "lower_mark_eV": -4.2, "upper_mark_eV": -0.1}, "Pt 5d": {"electrons_per_atom": 8.9, "centre_eV": -3.79, "lower_mark_eV": -4.2, "upper_mark_eV": -3.3}}, "states_at_the_fermi_level_per_eV_per_atom": 0.93, "mean_states_per_eV_per_atom_in_ranges_from_the_fermi_level": {"−1.5 to 0 eV": 0.71, "−0.3 to 0 eV": 1.15, "0 to 0.3 eV": 0.41, "0 to 1.5 eV": 1.24}, "shares_at_the_fermi_level_percent": {"Sc 3d": 70, "Pt 5d": 4, "the rest": 26}, "states_at_the_fermi_level_per_eV_per_atom_of_its_element": {"Sc 3d": 0.91, "Pt 5d": 0.13}}, "structure": {"cell": {"a": 6.59, "b": 13.698, "c": 6.358}, "sites": [["Sc", "4a", 0, 0, 0.25], ["Sc", "8g", 0, 0.2302, 0.25], ["Sc", "8j", 0.148, 0.4132, 0], ["Pt", "8j", 0.247, 0.6243, 0]], "relaxed_in": "r²SCAN", "starting_structure": "a calculated one from the Alexandria database"}, "ground_state": {"method": "r²SCAN", "program": "our DFT code", "energy_above_hull_meV_per_atom": 25, "magnetic_order": "none"}, "notes_on_the_results": {"notes": ["Within 1.5 eV of the Fermi level the density of states, per eV and atom and averaged over about 0.1 eV, is highest (2.49) at +1.25 eV. Within 1.5 eV of the Fermi level it is lowest (0.15) at +0.35 eV."]}, "run_times": {"this_property": ["Our DFT code, r²SCAN single point with density of states (14 atoms, 6×6×6 k-mesh, 12×12×12 k-mesh for the density of states): 55 s on 16 vCPUs (AMD EPYC)."]}}